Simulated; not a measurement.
{"formula": "Zr5Fe4Au", "space_group": "P4/mmm", "property": "magnetic moments under pressure", "method": {"name": "r²SCAN, from cells of slightly less and more volume with the shape and atoms relaxed, at 0 K", "program": "dft", "known_error": "In our tests of r²SCAN on three strongly magnetic metals, the net moment's fall with pressure was within 12% of the measured one in two of them, but three times too small in YFe₂, and in 29 crystals whose d ln m/d ln V was 1 or more, another meta-GGA found no magnetic order in half, and typically differed by a factor of two in the rest."}, "notes": ["The values leave out spin–orbit coupling.", "The remaining notes are on the crystal's structure and ground state.", "r²SCAN puts the magnetic metals Cr, Fe and Co too low in energy beside many of their compounds, so one that has been made can seem unstable, most of all where that element is among its competing phases.", "r²SCAN can give a metal moments that are too large, or that the real one lacks, and can choose the wrong order."], "structure": {"cell": {"a": 3.238, "c": 16.561}, "sites": [["Zr", "1a", 0, 0, 0], ["Zr", "2g", 0, 0, 0.1935], ["Zr", "2g", 0, 0, 0.3847], ["Fe", "2h", 0.5, 0.5, 0.0963], ["Fe", "2h", 0.5, 0.5, 0.2929], ["Au", "1d", 0.5, 0.5, 0.5]], "relaxed_in": "r²SCAN", "starting_structure": "a guess, made by putting other elements into a known structure and scaling its cell"}, "values": {"log_moment_slope_with_log_volume": 3.0, "hydrostatic_bulk_modulus_GPa": 105}, "ground_state": {"method": "r²SCAN", "program": "dft", "energy_above_hull_meV_per_atom": 125, "magnetic_order": "antiferromagnetic"}, "notes_on_the_results": {"notes": ["With 2% less and more volume (steps of 0.02 in ln V), and the shape and atoms relaxed, in the same magnetic order, the pressure changes by +2.14 and −2.07 GPa, which is a bulk modulus of 105 GPa. Each 1% of volume changes a by 0.37% and c by 0.26%.", "The integral of the spin density's size, which is 1.28 μB per atom, changes by −6.51% when squeezed and by +5.48% when stretched, so d ln m/d ln V is 3.00."]}, "run_times": {"this_property": ["r²SCAN relaxation in a fixed cell, 7 runs (20 atoms, 242 k-points, spin-polarised): from 35 s (2 steps) to 2.5 min (4 steps) on 16 vCPUs, summing to 8.9 min."]}}